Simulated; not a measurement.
{"material": "amorphous SiO₂/largely crystalline HfO₂ with an oxide layer of 50% Li and 50% Ta", "family": "dipole layers between amorphous silica and largely crystalline hafnia", "design": {"dopant": "Li", "codopant": "Ta", "share": 50}, "added_cations_1e14_per_cm2": {"Li": 3.63, "Ta": 3.63}, "method": "Learned potentials made this structure. NEP89 quenched the two films, and PET-MAD relaxed them, and then, with every mass set to 25 u, melted the middle of the stack at 5000 K, held it at 3200 K for 4.5 ps, cooled it to 1400 K in 9 ps and then to 100 K, and relaxed it. r²SCAN at 500 eV (PAW, Γ point, dipole correction) then relaxed it for up to 12 steps, towards 0.12 eV/Å. Atoms tagged 0 stayed where the potentials put them, and those tagged 2 moved as one body. The undoped stacks' and crystalline oxides' values were calculated beforehand in the DFT code, with the same PAW files. A threshold shift is the vacuum step of a blank, which is the same stack with a layer of HfO₂, less this stack's.", "check_against_measurements": "This method missed its check: for six elements, differences between mean shifts were 0.32 V off, where 0.25 was allowed and predicting no change gives 0.44. That supports a large change's direction, and not its size. The other quantities are unchecked. No measured shift was compared for Li.", "limits": "There is no silicon channel, gate metal or fixed charge, and the layer was put at the interface by hand. The potentials have no explicit long-range electrostatics. PET-MAD's energies favour large dipoles more than r²SCAN's do, so it probably exaggerates differences between layers. The slab's free faces can set its gap. The melt's height is fixed by an assumed volume for each oxide, which the added thickness mostly repeats.", "note": "This is one small glass. Its step scatters from glass to glass by 0.6 to 1.2 V, depending on the layer, so only the mean of many is a prediction. A state's shares are as the DFT code divides it among the atoms, and another division would give other shares.", "zero_of_the_shifts": "The blank only adds HfO₂ to HfO₂, which should shift nothing, yet its vacuum step lies 0.26 ± 0.05 V from that of the stack with no layer, for an unknown cause. So the zero of these shifts is unsure by about that much, and those from the blank were mostly more negative than the measured ones.", "threshold_shift_of_all_cells_V": {"mean": -0.584, "standard_error": 0.069, "cells": 128, "mean_from_the_stack_with_no_layer": -0.319}, "r2SCAN": {"vacuum_step_hafnia_less_silica_eV": 0.005, "slab_gap_eV": 3.656, "highest_filled_state_shares": {"O": 0.95, "Si": 0.0, "Hf": 0.04, "Ta": 0.0, "Li": 0.0}, "lowest_empty_state_shares": {"O": 0.39, "Si": 0.01, "Hf": 0.03, "Ta": 0.56, "Li": 0.01}, "threshold_shift_V": -0.889, "largest_force_left_eV_per_angstrom": 0.082, "dopants": {"Li": {"effective_coordination_number": 2.8, "oxygen_bond_angstrom": 1.874, "share_of_its_oxygens_on_Si": 0.08, "share_of_its_oxygens_on_Hf": 0.58}, "Ta": {"effective_coordination_number": 4.25, "oxygen_bond_angstrom": 1.895, "share_of_its_oxygens_on_Si": 0.0, "share_of_its_oxygens_on_Hf": 0.67}}, "Si_O_Si_bridges": 48, "oxygens_on_one_Si": 0, "O_O_bonds": 0}, "structure_from_the_learned_potentials": {"cell_angstrom": [10.5, 10.5, 29.0], "elements": "O Si O O O O Si O O O Si O O Si O O Si Si Si O O Si O O O Si Si O Si O O O Si O O Si Si O O Si O Si O Si O O O O Si Si O O Si O O Si O O Si O O O O O O O Si O O O Si O O O Hf O O O O O Hf O O Hf O O Hf O O O Hf O O O Hf O O O Hf O Hf O O O O O O O O O O O Hf O O Hf Hf Hf O O Hf O O Hf Hf Hf Hf Hf Hf Hf O O O Hf Hf Hf O O O O O O Hf O O O Ta O O O O Li O O O Li Li Ta O Ta Ta Li O O", "tags": "01001000101100110111010010110011010010011000100000010010000101110110111111221222111211221221211221211122211212222211212222212122211111112111121211111111111111111111", "positions_angstrom": [[7.891, 5.193, 6.513], [9.332, 1.785, 10.585], [6.822, 0.282, 8.243], [1.609, 0.13, 8.193], [1.885, 1.55, 10.472], [0.536, 1.276, 6.072], [8.693, 3.921, 7.177], [8.406, 7.182, 8.214], [3.485, 8.99, 12.167], [0.491, 7.145, 8.107], [8.826, 4.685, 10.289], [7.809, 1.712, 10.063], [2.058, 3.404, 5.563], [9.74, 7.282, 9.153], [9.692, 6.088, 10.3], [7.058, 8.907, 10.112], [4.563, 2.6, 8.452], [2.352, 7.956, 11.608], [3.271, 5.086, 11.69], [7.297, 5.011, 10.761], [5.439, 8.671, 7.946], [9.958, 9.335, 11.381], [3.94, 5.146, 5.424], [1.858, 6.798, 5.834], [3.051, 5.19, 10.078], [4.308, 0.776, 6.123], [6.023, 5.95, 11.105], [0.894, 8.675, 11.835], [6.03, 9.64, 9.097], [7.02, 7.79, 6.04], [6.013, 9.762, 12.368], [3.964, 1.098, 12.081], [7.302, 1.797, 8.509], [9.815, 8.738, 9.867], [4.41, 7.724, 5.678], [0.564, 7.515, 6.51], [7.088, 8.699, 11.723], [9.622, 7.086, 5.882], [4.414, 2.258, 5.374], [3.197, 2.197, 11.163], [1.414, 0.448, 18.355], [1.221, 1.483, 8.996], [6.127, 2.892, 8.549], [3.434, 6.524, 6.16], [4.894, 5.15, 12.0], [3.928, 3.719, 7.497], [5.436, 10.142, 5.766], [4.317, 1.161, 7.715], [8.194, 6.815, 6.634], [3.628, 3.622, 5.908], [8.135, 2.38, 7.225], [2.501, 6.426, 12.281], [0.884, 2.815, 6.492], [3.536, 6.479, 7.77], [10.14, 1.56, 9.211], [1.424, 10.497, 6.572], [8.848, 4.271, 8.738], [2.868, 0.084, 5.835], [5.616, 8.594, 6.329], [9.467, 3.369, 11.11], [0.703, 9.109, 6.253], [6.529, 7.196, 12.036], [2.794, 3.529, 12.066], [4.82, 10.153, 10.077], [10.112, 3.799, 6.404], [4.114, 2.682, 9.97], [3.64, 6.528, 9.352], [1.507, 2.741, 8.008], [5.223, 6.548, 9.819], [9.804, 0.49, 11.482], [4.556, 10.113, 11.692], [2.774, 7.743, 10.031], [3.048, 8.6, 19.228], [6.586, 8.675, 19.838], [10.101, 0.615, 22.096], [8.353, 9.998, 21.809], [8.368, 3.68, 17.86], [6.601, 9.676, 23.621], [8.352, 7.275, 21.617], [8.349, 2.025, 21.61], [10.052, 4.86, 18.174], [5.115, 8.874, 17.741], [8.325, 6.184, 17.984], [4.85, 8.529, 23.198], [0.779, 8.349, 17.587], [6.72, 7.519, 15.842], [1.35, 8.531, 23.202], [1.35, 4.752, 21.812], [2.964, 3.305, 19.751], [4.85, 9.999, 21.807], [8.35, 3.276, 23.196], [6.439, 3.412, 19.417], [8.351, 4.75, 21.81], [10.168, 3.377, 19.613], [8.356, 7.524, 19.548], [3.102, 1.984, 23.566], [3.105, 7.235, 23.574], [8.11, 5.741, 13.797], [6.6, 5.864, 22.101], [5.02, 0.893, 18.014], [1.201, 6.931, 16.244], [3.081, 6.341, 16.237], [4.848, 4.751, 21.81], [6.597, 7.236, 23.569], [6.6, 1.984, 23.564], [3.186, 6.25, 20.032], [3.275, 0.785, 19.93], [4.847, 7.276, 21.614], [10.448, 0.027, 16.187], [4.848, 2.025, 21.61], [10.097, 1.982, 23.569], [1.35, 10.0, 21.809], [3.1, 0.615, 22.095], [1.347, 7.278, 21.62], [10.258, 5.588, 16.151], [8.34, 2.294, 19.437], [8.352, 8.528, 23.2], [10.037, 10.084, 18.209], [3.099, 9.677, 23.622], [1.347, 2.027, 21.612], [4.849, 3.276, 23.196], [10.102, 9.675, 23.625], [10.098, 7.233, 23.578], [1.334, 7.434, 19.491], [10.1, 5.866, 22.104], [1.325, 2.149, 19.519], [1.349, 3.278, 23.198], [6.602, 0.613, 22.094], [3.099, 5.866, 22.102], [6.683, 10.136, 18.435], [6.461, 4.77, 15.964], [1.36, 5.916, 18.173], [8.307, 0.868, 18.003], [6.67, 4.899, 18.045], [4.851, 7.461, 19.509], [4.699, 2.332, 19.492], [6.6, 4.424, 23.624], [6.563, 6.097, 19.899], [8.297, 8.866, 17.918], [10.016, 6.095, 19.921], [1.0, 8.294, 14.772], [10.1, 4.423, 23.626], [3.345, 10.232, 18.043], [3.098, 4.424, 23.626], [2.805, 1.007, 16.291], [1.261, 3.244, 17.587], [6.563, 6.079, 14.675], [4.791, 6.906, 14.431], [1.529, 0.605, 13.825], [2.588, 3.604, 14.947], [3.19, 9.029, 16.157], [2.093, 2.369, 13.681], [6.656, 0.912, 20.003], [4.309, 3.5, 17.569], [5.097, 6.371, 17.777], [8.385, 7.532, 16.613], [9.471, 4.965, 14.646], [4.499, 7.545, 16.216], [9.993, 0.886, 19.931], [2.816, 2.896, 16.561], [1.484, 10.073, 15.281], [2.992, 4.923, 18.741], [10.106, 8.652, 19.762], [8.629, 8.837, 12.218]]}, "structure_after_r2SCAN": {"cell_angstrom": [10.5, 10.5, 29.0], "elements": "O Si O O O O Si O O O Si O O Si O O Si Si Si O O Si O O O Si Si O Si O O O Si O O Si Si O O Si O Si O Si O O O O Si Si O O Si O O Si O O Si O O O O O O O Si O O O Si O O O Hf O O O O O Hf O O Hf O O Hf O O O Hf O O O Hf O O O Hf O Hf O O O O O O O O O O O Hf O O Hf Hf Hf O O Hf O O Hf Hf Hf Hf Hf Hf Hf O O O Hf Hf Hf O O O O O O Hf O O O Ta O O O O Li O O O Li Li Ta O Ta Ta Li O O", "tags": "01001000101100110111010010110011010010011000100000010010000101110110111111221222111211221221211221211122211212222211212222212122211111112111121211111111111111111111", "positions_angstrom": [[7.891, 5.193, 6.513], [9.344, 1.792, 10.582], [6.822, 0.282, 8.243], [1.609, 0.13, 8.193], [1.873, 1.574, 10.477], [0.536, 1.276, 6.072], [8.693, 3.921, 7.177], [8.406, 7.182, 8.214], [3.506, 9.007, 12.146], [0.491, 7.145, 8.107], [8.826, 4.689, 10.288], [7.819, 1.718, 10.056], [2.058, 3.404, 5.563], [9.74, 7.282, 9.153], [9.696, 6.089, 10.292], [7.071, 8.914, 10.096], [4.563, 2.6, 8.452], [2.371, 7.98, 11.6], [3.281, 5.115, 11.681], [7.306, 5.016, 10.781], [5.439, 8.671, 7.946], [9.973, 9.342, 11.378], [3.94, 5.146, 5.424], [1.858, 6.798, 5.834], [3.042, 5.203, 10.073], [4.308, 0.776, 6.123], [6.029, 5.965, 11.12], [0.909, 8.688, 11.846], [6.03, 9.64, 9.097], [7.02, 7.79, 6.04], [6.038, 9.786, 12.348], [3.992, 1.11, 12.066], [7.302, 1.797, 8.509], [9.834, 8.736, 9.864], [4.41, 7.724, 5.678], [0.564, 7.515, 6.51], [7.103, 8.713, 11.709], [9.622, 7.086, 5.882], [4.414, 2.258, 5.374], [3.183, 2.208, 11.194], [1.644, 1.238, 18.735], [1.221, 1.483, 8.996], [6.127, 2.892, 8.549], [3.434, 6.524, 6.16], [4.89, 5.176, 11.99], [3.928, 3.719, 7.497], [5.436, 10.142, 5.766], [4.317, 1.161, 7.715], [8.194, 6.815, 6.634], [3.628, 3.622, 5.908], [8.135, 2.38, 7.225], [2.512, 6.454, 12.273], [0.884, 2.815, 6.492], [3.536, 6.479, 7.77], [10.137, 1.563, 9.198], [1.424, 10.497, 6.572], [8.848, 4.271, 8.738], [2.868, 0.084, 5.835], [5.616, 8.594, 6.329], [9.473, 3.377, 11.094], [0.703, 9.109, 6.253], [6.55, 7.215, 12.016], [2.81, 3.567, 12.088], [4.823, 10.154, 10.066], [10.112, 3.799, 6.404], [4.085, 2.681, 9.966], [3.648, 6.536, 9.353], [1.507, 2.741, 8.008], [5.232, 6.542, 9.813], [9.827, 0.497, 11.467], [4.577, 10.13, 11.687], [2.783, 7.758, 10.019], [3.282, 9.378, 19.623], [6.817, 9.458, 20.22], [10.336, 1.405, 22.483], [8.589, 10.789, 22.196], [8.619, 4.459, 18.288], [6.837, 10.467, 24.008], [8.588, 8.066, 22.004], [8.584, 2.816, 21.997], [10.304, 5.63, 18.586], [5.332, 9.608, 18.113], [8.587, 6.969, 18.379], [5.086, 9.32, 23.585], [1.041, 9.131, 17.96], [6.94, 8.223, 16.289], [1.585, 9.322, 23.589], [1.585, 5.543, 22.199], [3.194, 4.095, 20.123], [5.086, 10.79, 22.194], [8.585, 4.067, 23.583], [6.633, 4.189, 19.763], [8.587, 5.541, 22.197], [10.415, 4.165, 20.026], [8.606, 8.319, 19.939], [3.337, 2.774, 23.952], [3.341, 8.026, 23.961], [8.333, 6.583, 14.184], [6.836, 6.654, 22.488], [5.235, 1.628, 18.4], [1.438, 7.677, 16.644], [3.318, 7.064, 16.58], [5.084, 5.542, 22.198], [6.833, 8.026, 23.956], [6.835, 2.775, 23.951], [3.425, 7.024, 20.409], [3.497, 1.568, 20.302], [5.082, 8.067, 22.001], [10.67, 0.766, 16.536], [5.084, 2.816, 21.997], [10.332, 2.773, 23.956], [1.585, 10.791, 22.196], [3.336, 1.405, 22.482], [1.583, 8.069, 22.006], [10.484, 6.362, 16.541], [8.573, 3.058, 19.83], [8.587, 9.319, 23.587], [10.271, 10.871, 18.582], [3.335, 10.468, 24.009], [1.582, 2.818, 21.999], [5.084, 4.067, 23.583], [10.338, 10.466, 24.012], [10.333, 8.024, 23.965], [1.577, 8.21, 19.886], [10.335, 6.657, 22.491], [1.555, 2.937, 19.912], [1.584, 4.069, 23.585], [6.838, 1.404, 22.481], [3.335, 6.657, 22.49], [6.908, 10.905, 18.822], [6.726, 5.457, 16.389], [1.607, 6.69, 18.557], [8.536, 1.644, 18.387], [6.948, 5.696, 18.459], [5.081, 8.222, 19.9], [4.909, 3.1, 19.861], [6.835, 5.215, 24.01], [6.807, 6.885, 20.28], [8.534, 9.643, 18.299], [10.264, 6.887, 20.312], [1.217, 8.996, 15.13], [10.335, 5.214, 24.013], [3.558, 10.989, 18.423], [3.334, 5.215, 24.012], [2.989, 1.706, 16.634], [1.439, 4.002, 17.93], [6.799, 6.783, 15.119], [5.068, 7.612, 14.792], [1.743, 1.229, 14.122], [2.732, 4.256, 15.18], [3.435, 9.745, 16.489], [2.25, 2.989, 13.927], [6.891, 1.697, 20.379], [4.406, 4.162, 17.851], [5.296, 7.098, 18.17], [8.636, 8.315, 17.015], [9.704, 5.771, 15.024], [4.73, 8.268, 16.607], [10.223, 1.674, 20.307], [2.937, 3.605, 16.841], [1.697, 10.774, 15.633], [3.235, 5.692, 19.077], [10.354, 9.445, 20.134], [8.64, 8.863, 12.198]]}, "run_times": ["melt and quench of 2 cells with the learned potential PET-MAD, 64 runs (164 atoms): 1,994 to 6,087 s each on 4 vCPUs (AMD EPYC, Intel Xeon).", "r²SCAN relaxation, 128 runs (164 atoms): 133 to 857 s each on 16 vCPUs (AMD EPYC, Intel Xeon).", "HSE06 single point, 4 runs (164 atoms): 592 to 781 s each on 16 vCPUs (AMD EPYC, Intel Xeon)."]}